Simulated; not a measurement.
{"formula": "CaLaPt2", "space_group": "Amm2", "property": "phonon-limited electrical resistivity", "method": {"name": "Harmonic phonons and their coupling to the electrons by linear response in r²SCAN, without spin–orbit coupling, and then the Boltzmann equation, whose result our own script scales to the converged plasma energy", "program": "dft", "known_error": "In our tests it gave 0.35 to 1.6 times the measured resistivities of 37 compounds, and typically 0.85 times."}, "notes": ["The mesh of phonons stands for a supercell 12 Å wide. The electrons' smearing of 0.4 eV, with which the phonons were calculated, can hide a weak charge-density wave. For the sums over the Fermi surface, the phonons and their coupling were interpolated onto a much denser mesh.", "The resistivity that is given without an axis is the inverse of the conductivity's mean over directions, the mean free path is a mean too, and the plasma energy a root mean square.", "Spin–orbit coupling is left out, which may matter with Pt.", "In our tests on 20 superconductors, λ in r²SCAN was typically 1.5 times the value inferred from experiment."], "caution": "Some of these results are doubtful; see the notes after them.", "values": {"resistivity_300K_microohm_cm": 19, "resistivity_by_axis_300K_microohm_cm": {"a": 17, "b": 18, "c": 24}, "resistivity_rise_300K_percent_per_K": 0.34, "resistivity_77K_microohm_cm": 4.0, "resistivity_of_8nm_wire_along_best_of_three_axes_300K_microohm_cm": 30, "current_weighted_mean_free_path_300K_nm": 10, "drude_lifetime_300K_fs": 16, "electronic_thermal_conductivity_by_wiedemann_franz_300K_W_per_m_K": 38, "plasma_energy_eV": 4.0, "plasma_energy_by_axis_eV": {"a": 4.3, "b": 4.2, "c": 3.6}, "root_mean_square_fermi_speed_1e6_m_per_s": 0.55, "states_of_both_spins_at_fermi_level_per_eV_per_atom": 0.49, "electron_phonon_coupling_lambda": 0.28, "transport_electron_phonon_coupling": 0.27, "phonon_energy_below_which_half_of_the_transport_coupling_lies_meV": 9.6, "phonon_energy_below_which_half_of_the_resistivity_at_77K_lies_meV": 9.2}, "structure": {"cell": {"a": 4.428, "b": 3.989, "c": 10.883}, "sites": [["Ca", "2a", 0, 0, 0], ["La", "2b", 0.5, 0, 0.28], ["Pt", "2a", 0, 0, 0.7208], ["Pt", "2b", 0.5, 0, 0.5541]], "relaxed_in": "r²SCAN", "starting_structure": "a calculated one from the Alexandria database"}, "ground_state": {"method": "r²SCAN", "program": "dft", "energy_above_hull_meV_per_atom": 0, "magnetic_order": "none"}, "notes_on_the_results": {"notes": ["In μΩ cm, the resistivity is 1207 times the transport coupling, λ_tr, over the square of the plasma energy in eV, times 0.98 for how fully 300 K excites the phonons, and times 0.97 for the rest: the current favours the states that scatter least, and the bands change within kT of the Fermi level. The rise with temperature and the value at 77 K are by Ziman's formula, which at 77 K lay 10 to 80% above the full Boltzmann equation in our tests.", "The wire is a square one along a, the best of three directions at right angles, whose walls scatter every electron diffusely. Wires in other directions may differ: in our two tests on cubic metals, they gave up to 7% more in NiAl, and about twice as much in ReO₃.", "The mean free path isn't scaled to the converged plasma energy, and its convergence with the mesh for the Fermi surface wasn't checked. With an eighth of the points on the mesh for the Fermi surface, the resistivity comes out within 1%, and the wire's differs by under 1%. The full mesh's density of states is within 3% of the converged one. The phonons' own mesh wasn't refined. The phonons were calculated directly at none of the wavevectors that would double the primitive cell, so an instability there could be missed."]}, "run_times": {"this_property": ["r²SCAN single point (4 atoms, 120 k-points): 8 s on 4 vCPUs (Intel Xeon).", "r²SCAN relaxation (4 atoms, 420 k-points, 3 steps): 22 s on 4 vCPUs (Intel Xeon).", "r²SCAN relaxation (4 atoms, 2,160 k-points, 3 steps): 27 s on 16 vCPUs (Intel Xeon).", "r²SCAN DFPT electron–phonon coupling with its ground state, Boltzmann resistivity and Eliashberg equations (4 atoms, 9×9×9 k-mesh, 3×3×3 q-mesh, 22×22×22 fine k- and q-mesh): 17 min on 60 vCPUs (Intel Xeon).", "Together these used 17 vCPU-hours."]}}